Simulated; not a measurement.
{"formula": "Rb7Au5H2", "space_group": "Immm", "property": "plasma frequency and Fermi velocity", "method": {"name": "r²SCAN", "program": "The DFT code and BoltzTraP2 26.3.1", "known_error": "In our tests on 28 metals, its plasma frequencies missed the measured ones by 13% in the median and were mostly too high, most of all in the magnets Fe and FeSn, at 1.7 and 2.6 times the measured."}, "notes": ["BoltzTraP2 interpolated the bands from 560 irreducible k-points. The sums over the Fermi surface are at 300 K, without spin–orbit coupling. The plasma frequency is Drude's, unscreened. All electrons are taken to have one mean free path λ, which isn't calculated. Correlations that make electrons heavier are left out."], "structure": {"cell": {"a": 5.953, "b": 8.912, "c": 17.34}, "sites": [["Rb", "2a", 0, 0, 0], ["Rb", "4h", 0, 0.2099, 0.5], ["Rb", "8l", 0, 0.2772, 0.1836], ["Au", "2d", 0.5, 0, 0.5], ["Au", "4i", 0, 0, 0.3297], ["Au", "4j", 0.5, 0, 0.1351], ["H", "4g", 0, 0.3158, 0]], "relaxed_in": "r²SCAN", "starting_structure": "a calculated one, made by putting other elements into a structure from the Materials Project or the Crystallography Open Database and relaxing it with the learned potential PET-OMat"}, "values": {"plasma_frequency_eV": 2.02, "rms_fermi_velocity_1e5_m_per_s": 4.16, "resistivity_times_mean_free_path_1e-16_ohm_m2": 52.3, "lowest_plasma_frequency_eV": 1.17, "highest_plasma_frequency_eV": 2.65, "resistivity_times_mean_free_path_along_best_axis_1e-16_ohm_m2": 30.9, "resistivity_times_mean_free_path_along_worst_axis_1e-16_ohm_m2": 158}, "ground_state": {"method": "r²SCAN", "program": "dft", "energy_above_hull_meV_per_atom": 53, "magnetic_order": "none"}, "notes_on_the_results": {"notes": ["The plasma frequency is 2.65 eV along a, 1.96 along b and 1.17 along c, with a root mean square of 2.02. On their own k-mesh, these sums have 0.30 states per eV and atom at the Fermi level.", "The resistivity times λ is 30.9 × 10⁻¹⁶ Ω m² along a, 53.6 along b and 158 along c, with a harmonic mean of 52.3."]}, "run_times": {"this_property": ["r²SCAN single point with band energies, 7 runs (14 atoms, 120 k-points): from 20 s (bands at 34 k-points) to 48 s (bands at 320 k-points) on 16 vCPUs (Intel Xeon), summing to 3.9 min.", "BoltzTraP2, band interpolation and Boltzmann transport, 4 runs (14 atoms, 5 bands): from 2 s (34 irreducible k-points) to 3 s (560 irreducible k-points) on 4 vCPUs (AMD EPYC), summing to 10 s.", "Together these used 63 vCPU-minutes."]}}